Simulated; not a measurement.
{"formula": "RbTlCuI3", "space_group": "Cmcm", "property": "Bader charges", "method": {"name": "r²SCAN+rVV10, with Bader's analysis of the density", "program": "our DFT code", "known_error": "In our tests on over 100 crystals, our DFT code's and VASP's mean charges of an element differed by 0.01 e in the median, and by about 0.3 e at most, in perchlorates, where our DFT code's match a calculation with all the electrons."}, "notes": ["A Bader charge is not an oxidation state: in a salt it's usually smaller, and in an alloy it also counts how the atoms share the space.", "Our own script averages the atoms' charges, and gives any maximum of the density on a bond between two like atoms of a non-metal or metalloid to those atoms.", "The values leave out spin–orbit coupling.", "The remaining notes are on the crystal's structure and ground state.", "r²SCAN binds monovalent Cu in halides too weakly against divalent Cu and the metal, by 0.3 to 0.5 eV for each Cu atom in our tests against measurement. So it makes the real CuCl, CuBr and CuI unstable, and halides with less Cu too stable.", "r²SCAN+rVV10 puts Cu's and Ag's filled d levels too high, so such a compound's gap is typically 1 to 2 eV too narrow, and can close.", "With spin–orbit coupling a gap in r²SCAN+rVV10 is usually too narrow, so it needn't be nearer the real one than the gap without."], "values": {"mean_charges_e": {"Rb": 0.82, "Tl": 0.59, "Cu": 0.36, "I": -0.59}, "mean_basin_volumes_Å3": {"Rb": 30.0, "Tl": 32.7, "Cu": 17.3, "I": 49.7}}, "structure": {"cell": {"a": 4.575, "b": 15.067, "c": 13.304}, "sites": [["Rb", "4c", 0, 0.2676, 0.25], ["Tl", "4a", 0, 0, 0], ["Cu", "4c", 0, 0.5575, 0.25], ["I", "4c", 0, 0.957, 0.25], ["I", "8f", 0, 0.3476, 0.586]], "relaxed_in": "r²SCAN+rVV10", "starting_structure": "a calculated one from the Alexandria database"}, "ground_state": {"method": "r²SCAN+rVV10", "program": "our DFT code", "energy_above_hull_meV_per_atom": 51, "magnetic_order": "none"}, "run_times": {"this_property": ["Our DFT code, r²SCAN+rVV10 single point with Bader charges (12 atoms, 96 k-points): 1.7 min on 4 vCPUs (Intel Xeon)."]}}